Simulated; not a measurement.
{"formula": "MgV4O9", "space_group": "P4/n", "property": "electric field gradients and quadrupole couplings", "method": {"name": "r²SCAN+U (U = 1 eV on V)", "program": "dft", "known_error": "In our tests on 74 crystals, none a known magnet or with a U, 83 quadrupole couplings lay typically 10% from the measured ones, but small ones can be far off, and in four salts with nearly degenerate d orbitals Fe's Mössbauer splittings were mostly 1.6 to 3 times too large."}, "notes": ["The gradients are for atoms at rest. Vzz is the tensor's principal value of largest size. A coupling is the size of eQVzz/h, for the isotope's tabulated quadrupole moment Q (Stone, IAEA, INDC(NDS)-0833, 2021). A site's number counts its element's sites in the structure's order.", "The gradients are those of the magnetic state, whose order, uneven filling of the orbitals or slight distortion can give a site a gradient or an asymmetry that the structure's symmetry forbids. Where it makes a site's atoms differ, the largest is given. An NQR line leaves out the hyperfine field of that order, which would split it.", "The remaining notes are on the crystal's structure and ground state.", "r²SCAN+U can choose the wrong magnetic order, or give one to a crystal that really has none.", "A U can give moments to a compound with one d electron that really has none, as it does the metal SrVO₃, and VO₂, whose ions really pair."], "caution": "The crystal's structure or ground state is in some doubt; see the notes after the results.", "structure": {"origin_choice": 2, "cell": {"a": 8.165, "c": 4.821}, "sites": [["Mg", "2c", 0.25, 0.25, 0.317], ["V", "8g", 0.0338, 0.6584, 0.1401], ["O", "2a", 0.25, 0.75, 0], ["O", "8g", 0.0138, 0.3164, 0.5376], ["O", "8g", 0.0472, 0.1455, 0.0426]], "relaxed_in": "r²SCAN+U (U = 1 eV on V)", "starting_structure": "a calculated one from the Alexandria database"}, "values": {"sites": {"Mg": {"Vzz_1e21_V_per_m2": 0.72, "asymmetry": 0.0, "isotope": "25Mg", "quadrupole_coupling_size_MHz": 3.45, "highest_NQR_line_MHz": 1.04}, "V": {"Vzz_1e21_V_per_m2": 6.88, "asymmetry": 0.5, "Vzz_axis": "along c", "isotope": "51V", "quadrupole_coupling_size_MHz": 8.65, "highest_NQR_line_MHz": 1.8}, "O1": {"Vzz_1e21_V_per_m2": -1.1, "asymmetry": 0.0, "isotope": "17O", "quadrupole_coupling_size_MHz": 0.68, "highest_NQR_line_MHz": 0.204}, "O2": {"Vzz_1e21_V_per_m2": -0.94, "asymmetry": 0.77, "isotope": "17O", "quadrupole_coupling_size_MHz": 0.584, "highest_NQR_line_MHz": 0.161}, "O3": {"Vzz_1e21_V_per_m2": -2.31, "asymmetry": 0.7, "isotope": "17O", "quadrupole_coupling_size_MHz": 1.43, "highest_NQR_line_MHz": 0.398}}}, "ground_state": {"method": "r²SCAN+U", "program": "dft", "energy_above_hull_meV_per_atom": 57, "magnetic_order": "antiferromagnetic"}, "notes_on_the_results": {"notes": ["By Löwdin's projections, V's d orbitals hold 3.27 electrons, and dxy + dx²−y² − (dxz + dyz)/2 − dz² is +0.32, with z along the axis of Vzz. These counts move charge from anions to cations, so they compare only between sites with like neighbours, and to about 0.03 electron. A positive imbalance makes Vzz more positive, but uneven p orbitals, which aren't counted, often outweigh it.", "The remaining notes are on the crystal's structure and ground state.", "The electrons with a U may settle in several states, and this is the lowest that a search found in this cell."]}, "run_times": {"this_property": ["r²SCAN+U single point with electric field gradients (28 atoms, 128 k-points, spin-polarised): 47 s on 16 vCPUs (AMD EPYC).", "r²SCAN+U single point (28 atoms, 128 k-points, spin-polarised): 53 s on 16 vCPUs (AMD EPYC).", "Together these used 27 vCPU-minutes."]}}